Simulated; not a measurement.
{"formula": "TaV2S6", "space_group": "P-1", "property": "Bader charges", "method": {"name": "r²SCAN+rVV10, with Bader's analysis of the density", "program": "our DFT code", "known_error": "In our tests on over 100 crystals, our DFT code's and VASP's mean charges of an element differed by 0.01 e in the median, and by about 0.3 e at most, in perchlorates, where our DFT code's match a calculation with all the electrons."}, "notes": ["Sites are numbered by element in the order of the structure's list, and are given only where an element's atoms differ by 0.05 e or more.", "A Bader charge is not an oxidation state: in a salt it's usually smaller, and in an alloy it also counts how the atoms share the space.", "Our own script averages the atoms' charges, and gives any maximum of the density on a bond between two like atoms of a non-metal or metalloid to those atoms.", "Electrons between the atoms, as in an electride, count as an atom's unless the density has a maximum there.", "The values leave out spin–orbit coupling.", "The remaining notes are on the crystal's structure and ground state.", "Without a U, r²SCAN+rVV10 can turn an insulating sulfide or selenide with moments into a metal, as r²SCAN did GaV₄S₈ in our tests, though most such metals had no gap in HSE06 either.", "r²SCAN+rVV10 can give a metal moments that are too large, or that the real one lacks, and can choose the wrong order."], "caution": "The crystal's structure or ground state is in some doubt; see the notes after the results.", "values": {"mean_charges_e": {"Ta": 2.15, "V": 1.55, "S": -0.87}, "charges_of_unlike_sites_e": {"S1": -0.91, "S2": -0.88, "S3": -0.83, "S4": -0.9, "S5": -0.83, "S6": -0.91}, "mean_basin_volumes_Å3": {"Ta": 11.6, "V": 9.0, "S": 24.1}}, "structure": {"cell": {"a": 6.708, "b": 7.085, "c": 7.888, "alpha": 72.43, "beta": 77.63, "gamma": 89.99}, "sites": [["Ta", "2i", 0.2433, 0.471, 0.0219], ["V", "2i", 0.1079, 0.8513, 0.6406], ["V", "2i", 0.4293, 0.1522, 0.35], ["S", "2i", 0.0103, 0.7521, 0.9894], ["S", "2i", 0.1647, 0.3992, 0.34], ["S", "2i", 0.1666, 0.926, 0.3361], ["S", "2i", 0.3317, 0.5938, 0.6737], ["S", "2i", 0.3348, 0.0866, 0.664], ["S", "2i", 0.495, 0.7517, 0.9908]], "relaxed_in": "r²SCAN+rVV10", "starting_structure": "a calculated one from the Alexandria database"}, "ground_state": {"method": "r²SCAN+rVV10", "program": "our DFT code", "energy_above_hull_meV_per_atom": 13, "magnetic_order": "ferromagnetic", "kind_of_order_is_decided_in_this_method": false}, "notes_on_the_results": {"notes": ["The remaining notes are on the crystal's structure and ground state.", "The crystal's relaxation began in space group C2/m with 9 atoms in the primitive cell, and didn't keep that symmetry.", "The magnetic order is undecided, since an order that lay near or below parallel spins in rougher runs has no final run on this structure."]}, "run_times": {"this_property": ["Our DFT code, r²SCAN+rVV10 single point with Bader charges (36 atoms, 160 k-points, spin-polarised): 5.0 min on 16 vCPUs (AMD EPYC)."]}}